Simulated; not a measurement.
{"formula": "Sc3ZnC2", "space_group": "P6_3/mmc", "property": "plasma frequency and Fermi velocity", "method": {"name": "r²SCAN", "program": "The DFT code and BoltzTraP2 26.3.1", "known_error": "In our tests on 28 metals, its plasma frequencies missed the measured ones by 13% in the median and were mostly too high, most of all in the magnets Fe and FeSn, at 1.7 and 2.6 times the measured."}, "notes": ["BoltzTraP2 interpolated the bands from 4264 irreducible k-points. The sums over the Fermi surface are at 300 K, without spin–orbit coupling. The plasma frequency is Drude's, unscreened. All electrons are taken to have one mean free path λ, which isn't calculated. Correlations that make electrons heavier are left out.", "These are the figures of the magnetic order that is given, and can change much with that order."], "caution": "The crystal's structure or ground state is in some doubt; see the notes after the results.", "structure": {"cell": {"a": 3.373, "c": 19.318}, "sites": [["Sc", "2a", 0, 0, 0], ["Sc", "4f", "1/3", "2/3", 0.1285], ["Zn", "2b", 0, 0, 0.25], ["C", "4f", "1/3", "2/3", 0.5746]], "relaxed_in": "r²SCAN", "starting_structure": "a calculated one from the Open Quantum Materials Database"}, "values": {"plasma_frequency_eV": 3.25, "rms_fermi_velocity_1e5_m_per_s": 3.07, "resistivity_times_mean_free_path_1e-16_ohm_m2": 20.5, "lowest_plasma_frequency_eV": 1.56, "highest_plasma_frequency_eV": 3.83, "resistivity_times_mean_free_path_along_best_axis_1e-16_ohm_m2": 16.2, "resistivity_times_mean_free_path_along_worst_axis_1e-16_ohm_m2": 43.9, "spin_polarisation_of_current_percent": -6}, "ground_state": {"method": "r²SCAN", "program": "dft", "energy_above_hull_meV_per_atom": 132, "magnetic_order": "ferromagnetic", "kind_of_order_is_decided_in_this_method": false}, "notes_on_the_results": {"notes": ["The plasma frequency is 3.83 eV in the ab plane and 1.56 along c, with a root mean square of 3.25.", "The resistivity times λ is 16.2 × 10⁻¹⁶ Ω m² in the ab plane and 43.9 along c, with a harmonic mean of 20.5.", "The mean plasma frequency is 2.23 eV for the majority spin and 2.37 eV for the minority spin, which add in squares. In these sums the two spins have 0.59 and 0.09 states per eV and atom, with root-mean-square velocities of 2.27 and 6.01 × 10⁵ m/s. With one relaxation time, the current's spin polarisation is 6%, in favour of the minority spin.", "The remaining notes are on the crystal's structure and ground state.", "The magnetic order is undecided, since the lowest states are too close to rank with confidence. DFT often gives a metal weak moments that the real one lacks, so this one's may not be real."]}, "run_times": {"this_property": ["r²SCAN single point with band energies, 16 runs (12 atoms, 675 k-points, spin-polarised): from 12 s (bands at 120 k-points) to 63 s (bands at 853 k-points) on 16 vCPUs, summing to 8.8 min.", "BoltzTraP2, band interpolation and Boltzmann transport, 5 runs (12 atoms): from 7 s (10 bands, 48 irreducible k-points) to 28 s (11 bands, 1,626 irreducible k-points) on 4 vCPUs (Intel Xeon), summing to 64 s.", "BoltzTraP2, band interpolation and Boltzmann transport (12 atoms, 11 bands, 4,264 irreducible k-points): 2.5 min on 32 vCPUs (AMD EPYC).", "Together these used 3.7 vCPU-hours."]}}